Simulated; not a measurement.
{"formula": "ZrNbMn2", "space_group": "P4/mmm", "property": "orbital make-up of the electronic states", "method": {"name": "r²SCAN, with Löwdin's projections of the states", "program": "our DFT code", "known_error": "In our tests on 61 crystals, our DFT code and VASP agreed within 0.05 eV on a centre and 1 point on a share nine times in ten, but another choice of orbitals often changes a share by 10 to 60% of itself, and typically moves a centre by 0.1 eV, or by 0.3 for an early metal's d and 0.7 for a metal's p."}, "notes": ["Our DFT code projects the states on free atoms' orbitals, made orthogonal by Löwdin's method, and our own script averages over energy, so counts and shares are approximate.", "A shell's centre is the mean energy of the middle 80% of its filled states, over all its element's atoms, and its marks are the means around their 10% and 90% points. Its count includes its share of the bonds, so a formally empty shell has one too.", "Energies are from the Fermi level, and states are counted down to −12 eV, or −17 for Zr 4d and Nb 4d. A shell may have gaps between its marks, so its centre is a mean and needn't be a level. Weight in a distant band can pull a mark far out, and the centre too.", "Densities of states are of both spins, and are converged to about 5%, except beside narrow peaks and in dips. Those at the Fermi level are averaged over about 0.1 eV, so beside a steep edge they take in its tail.", "The rest of the states lies in shells that aren't named, such as most elements' outer s, or in no orbital, as between the atoms. Most metals' empty p shells aren't projected on, so their neighbours' counts and shares take in part of that weight.", "The remaining notes are on the crystal's structure and ground state.", "r²SCAN can give a metal moments that are too large, or that the real one lacks, and can choose the wrong order.", "r²SCAN's large moments on Mn made several metals' volumes over 5% too large in our tests."], "caution": "The crystal's structure or ground state is in some doubt; see the notes after the results.", "structure": {"cell": {"a": 3.185, "c": 6.861}, "sites": [["Zr", "1a", 0, 0, 0], ["Nb", "1b", 0, 0, 0.5], ["Mn", "2h", 0.5, 0.5, 0.2875]], "relaxed_in": "r²SCAN", "starting_structure": "a calculated one from the Alexandria database"}, "values": {"filled_shells": {"Zr 4d": {"electrons_per_atom": 3.2, "centre_eV": -1.68, "lower_mark_eV": -3.5, "upper_mark_eV": -0.3}, "Nb 4d": {"electrons_per_atom": 4.5, "centre_eV": -2.24, "lower_mark_eV": -4.0, "upper_mark_eV": -0.4}, "Mn 3d": {"electrons_per_atom": 5.7, "centre_eV": -2.47, "lower_mark_eV": -3.6, "upper_mark_eV": -0.7}}, "states_at_the_fermi_level_per_eV_per_atom": 0.91, "mean_states_per_eV_per_atom_in_ranges_from_the_fermi_level": {"−1.5 to 0 eV": 1.02, "−0.3 to 0 eV": 1.26, "0 to 0.3 eV": 0.73, "0 to 1.5 eV": 0.89}, "shares_at_the_fermi_level_percent": {"Mn 3d": 34, "Zr 4d": 25, "Nb 4d": 21, "the rest": 19}, "states_at_the_fermi_level_per_eV_per_atom_of_its_element": {"Zr 4d": 0.92, "Nb 4d": 0.78, "Mn 3d": 0.63}}, "ground_state": {"method": "r²SCAN", "program": "our DFT code", "energy_above_hull_meV_per_atom": 157, "magnetic_order": "ferrimagnetic"}, "notes_on_the_results": {"notes": ["Within 1.5 eV of the Fermi level the density of states, per eV and atom and averaged over about 0.1 eV, is highest (1.39) at −0.25 eV. Within 1.5 eV of the Fermi level it is lowest (0.69) at +0.25 eV.", "The remaining notes are on the crystal's structure and ground state.", "Another structure of this formula, one built by analogy with a form of ZrNbTc₂, in space group I4/mmm, lies 30 meV per atom below the crystal."]}, "run_times": {"this_property": ["Our DFT code, r²SCAN single point with density of states (4 atoms, 605 k-points, 4,410-point k-mesh for the density of states, spin-polarised): 54 s on 4 vCPUs (Intel Xeon)."]}}